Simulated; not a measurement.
{"formula": "Na6CeO5", "space_group": "I4mm", "property": "orbital make-up of the electronic states", "method": {"name": "r²SCAN, with Löwdin's projections of the states", "program": "our DFT code", "known_error": "In our tests on 61 crystals, our DFT code and VASP agreed within 0.05 eV on a centre and 1 point on a share nine times in ten, but another choice of orbitals often changes a share by 10 to 60% of itself, and typically moves a centre by 0.1 eV, or by 0.3 for an early metal's d and 0.7 for a metal's p."}, "notes": ["Our DFT code projects the states on free atoms' orbitals, made orthogonal by Löwdin's method, and our own script averages over energy, so counts and shares are approximate.", "A shell's centre is the mean energy of the middle 80% of its filled states, over all its element's atoms, and its marks are the means around their 10% and 90% points. Its count includes its share of the bonds, so a formally empty shell has one too.", "What a shell has below the lowest energy that is counted, as in the 2s bands of N, O and F, is left out, so its count can be short.", "Energies are from the valence-band top, and states are counted down to −12 eV. A shell may have gaps between its marks, so its centre is a mean and needn't be a level. Weight in a distant band can pull a mark far out, and the centre too.", "The shares of the highest filled and the lowest empty state are means over any states that are degenerate with them. Those within 0.3 eV can differ, since a flatter band nearby can outweigh that state.", "The rest of the states lies in shells that aren't named, such as most elements' outer s, or in no orbital, as between the atoms. Most metals' empty p shells aren't projected on, so their neighbours' counts and shares take in part of that weight.", "The d shell of Ce is wide enough to take in part of the neighbours' states, so its weight in the filled states can be too high.", "These states are calculated without spin–orbit coupling, which would split Ce 4f.", "The remaining notes are on the crystal's structure and ground state.", "The gap in r²SCAN is typically 20 to 30% too narrow, by our tests."], "structure": {"cell": {"a": 7.877, "c": 5.467}, "sites": [["Na", "4b", 0, 0.5, 0], ["Na", "8c", 0.198, 0.198, 0.0981], ["Ce", "2a", 0, 0, 0.6581], ["O", "2a", 0, 0, 0.253], ["O", "8d", 0.2731, 0, 0.7565]], "relaxed_in": "r²SCAN", "starting_structure": "a calculated one, made by putting other elements into a structure from the Materials Project or the Crystallography Open Database and relaxing it with the learned potential PET-OMat"}, "values": {"filled_shells": {"Ce 5d": {"electrons_per_atom": 1.6, "centre_eV": -1.87, "lower_mark_eV": -2.3, "upper_mark_eV": -1.1}, "Ce 4f": {"electrons_per_atom": 0.9, "centre_eV": -0.75, "lower_mark_eV": -1.5, "upper_mark_eV": -0.1}, "O 2p": {"electrons_per_atom": 5.1, "centre_eV": -1.03, "lower_mark_eV": -2.1, "upper_mark_eV": -0.2}}, "shares_within_0.3_eV_of_the_valence_band_top_percent": {"O 2p": 89, "Ce 4f": 4, "the rest": 6}, "shares_within_0.3_eV_of_the_conduction_band_bottom_percent": {"Ce 4f": 94, "O 2p": 3, "Ce 5d": 1, "the rest": 2}, "shares_of_the_highest_filled_state_percent": {"O 2p": 87, "Ce 4f": 6, "Ce 5d": 1, "the rest": 7}, "shares_of_the_lowest_empty_state_percent": {"Ce 4f": 98, "Ce 5d": 1, "the rest": 1}}, "ground_state": {"method": "r²SCAN", "program": "our DFT code", "energy_above_hull_meV_per_atom": 5, "magnetic_order": "none"}, "run_times": {"this_property": ["Our DFT code, r²SCAN single point with density of states (12 atoms, 6×6×6 k-mesh, 13×13×13 k-mesh for the density of states): 39 s on 16 vCPUs (Intel Xeon)."]}}